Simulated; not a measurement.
{"formula": "K2CdO2", "space_group": "Pbcn", "property": "doping limits", "method": {"name": "r²SCAN supercells of the charged native defects, at one k-point, corrected for their size, and set against HSE06's band edges", "program": "VASP 6.6.1, with our DFT code for the band edges and the permittivity, and pydefect 0.10.1 for the correction", "known_error": "Where two crystals' limits differed by 0.75 eV or more, the one with the lower value had reached the higher measured carrier density in 26 of 26 p-type pairs, mostly against three oxides, and 36 of 47 n-type ones, and in wide gaps the limits can be too hopeful by 0.7 eV or more."}, "notes": ["The limits are from vacancies of K, Cd and O; interstitial K, Cd and O; the antisites O on K, O on Cd, K on O, Cd on O, Cd on K and K on Cd. Net charges are in brackets, with any spin. With its electrons paired, each is taken at its usual charges, or, if it has none, at growing charges of both signs, up to one that is too great for it, and beyond 4 only as far as its ions' full charges lead. Unpaired electrons are tried where one of those states has a level for them. A listed state needn't be the defect's stable one anywhere in the gap, and at a high charge may include carriers that the host traps beside it. The supercell has 80 atoms, and its images lie 12.3 Å apart. There, at one mean-value k-point, away from Γ, VASP relaxed 52 defect structures with PBEsol, and then, with r²SCAN, each defect's best at each charge that it held. A relaxation stops, often at its first step in the second functional, once it is predicted to gain under 4 meV more in the first or 8 meV in the second, and that gain is counted. One that runs out of steps may have up to 50 meV left. The size correction (after Kumagai and Oba) uses a static permittivity of 8.4 to 11.5 by axis.", "A limit is the Fermi level at which the first of these native defects costs nothing, and says nothing of whether a dopant dissolves or is shallow.", "The remaining notes are on the crystal's structure and ground state.", "The gap of an oxide of Zn, Cd, In or tetravalent Sn in r²SCAN is often half the real one."], "caution": "Some of these results are doubtful; see the notes after them.", "structure": {"cell": {"a": 9.974, "b": 6.173, "c": 6.196}, "sites": [["K", "8d", 0.1554, 0.102, 0.1087], ["Cd", "4c", 0, 0.5388, 0.25], ["O", "8d", 0.0992, 0.3003, 0.4794]], "relaxed_in": "r²SCAN", "starting_structure": "a measured one from the Crystallography Open Database"}, "values": {"host_band_gap_eV": 2.73, "p_type_limit_above_valence_band_eV": 0.4, "n_type_limit_below_conduction_band_eV": -0.51, "growth_for_these_limits": "the best for each doping", "are_only_lower_bounds": true}, "ground_state": {"method": "r²SCAN", "program": "our DFT code", "energy_above_hull_meV_per_atom": 0, "magnetic_order": "none"}, "notes_on_the_results": {"notes": ["Aligned by the mean electrostatic potential, HSE06's valence-band top lies 0.67 eV below r²SCAN's, and its conduction-band bottom 0.25 eV above r²SCAN's, whose gap is 1.81 eV with the supercell's settings. The chemical potentials are bounded by the crystal's competing phases, calculated in our DFT code with r²SCAN at 0 K, and by O₂ at 1000 K and 1 bar, with free energies from CODATA and the NIST-JANAF tables. Any lower form of its own formula is ignored.", "p-type limit: 0.40 eV, counted from the valence-band top into the gap. With the Fermi level there, Cd on K (+) costs nothing. This is in the growth that favours p-type doping most, with chemical potentials, counted from the elements at 0 K, of −1.30 eV for K, −1.69 eV for Cd and −1.10 eV for O, in equilibrium with O₂ gas at 1000 K and 1 bar and solid K₆CdO₄ from the Materials Project.", "In that growth, with the Fermi level at the valence-band top, the formation energies, in the order in which the donors would pin it, are −0.40 eV for Cd on K (+), −0.36 eV for the O vacancy (2+), 0.27 eV for K on O (3+), 0.19 eV for interstitial Cd (2+), 0.20 eV for interstitial K (+), 1.07 eV for K on O (2+, spin 1/2), 0.67 eV for the O vacancy (+, spin 1/2), 2.85 eV for Cd on O (2+), 2.27 eV for O on Cd (+, spin 1/2), 2.51 eV for K on O (+), 2.57 eV for interstitial Cd (+, spin 1/2) and 4.25 eV for Cd on O (+, spin 1/2). Cd on K (+) has 4 O at 2.23 to 2.34 Å, where K had 4 O at 2.65 to 2.87 Å.", "n-type limit: −0.51 eV, counted from the conduction-band bottom into the gap, and so inside the band. Only with the Fermi level there would the K vacancy (−) and K on Cd (−) cost nothing. In a gap this wide, the error in that edge leaves it open whether n-type doping is hindered. This is in the growth that favours n-type doping most, with chemical potentials, counted from the elements at 0 K, of −0.54 eV for K, −0.05 eV for Cd and −2.68 eV for O, in equilibrium with solid KCd₁₃ from the Materials Project.", "In that growth, with the Fermi level at the conduction-band bottom, the formation energies, in the order in which the acceptors would pin it, are 0.51 eV for the K vacancy (−), 0.51 eV for K on Cd (−), 1.23 eV for the Cd vacancy (2−), 2.84 eV for O on K (3−), 1.99 eV for interstitial O (2−), 5.01 eV for O on Cd (4−), 3.98 eV for O on Cd (3−, spin 1/2), 2.76 eV for O on K (2−, spin 1/2), 3.22 eV for O on Cd (2−), 3.85 eV for Cd on O (2−), 2.23 eV for interstitial O (−, spin 1/2), 2.43 eV for the Cd vacancy (−, spin 1/2), 3.09 eV for O on K (−), 3.25 eV for Cd on O (−, spin 1/2) and 4.28 eV for O on Cd (−, spin 1/2). Where a defect costs more at a greater charge, by these energies it never takes that charge with the Fermi level in the gap. Around the K vacancy (−), its 4 nearest O (at first 2.65 to 2.87 Å away) move about 0.15 Å outwards.", "HSE06 often falls short in a gap this wide. DD-RSH-CAM, a hybrid whose exact exchange follows the crystal's screening in r²SCAN, puts the band edges 4.3 eV apart, by our DFT code and without spin–orbit coupling. In oxides that is often 0.5 eV or more too wide. With its edges in place of HSE06's, the same defects would give a p-type limit of 1.59 eV and an n-type limit of −0.10 eV. In our tests on four oxides and nitrides, published n-type limits lay within about 0.2 eV of DD-RSH-CAM's, and three p-type ones between the two hybrids'.", "O on K (+), O on Cd (2+), Cd on O (4+) and Cd on O (3+) are left out, since each doesn't hold that charge here, and takes electrons from the valence band or from distant atoms. K on O (−), Cd on O (4−) and Cd on O (3−) are left out, since each doesn't hold that charge here, and gives electrons to the conduction band or to distant atoms. Whether a defect holds a charge was tested only in PBEsol or r²SCAN, so a state that is left out might be held with the Fermi level between r²SCAN's band edge and HSE06's. Both limits lie beyond r²SCAN's own band edges, so such a state could pin the Fermi level sooner. A hole or an electron in a wide orbital that is made of a band's own states is taken to move with that band's edge from r²SCAN to HSE06. The formation energies above include that change, which is 0.25 eV for interstitial Cd (+, spin 1/2).", "A self-trapped hole in the perfect crystal, which isn't counted here, costs nothing with the Fermi level 0.46 eV above the valence-band top, so by this method it pins the Fermi level there first.", "The remaining notes are on the crystal's structure and ground state.", "Learned potentials relaxed some other structures of this formula and put them higher, and DFT didn't calculate them, so one may still be lower."]}, "run_times": {"this_property": ["Our DFT code, r²SCAN single point (20 atoms, 24 k-points): 21 s on 4 vCPUs (Intel Xeon).", "Our DFT code, HSE06 single point (20 atoms, 24 k-points): 69 s on 16 vCPUs (AMD EPYC).", "Our DFT code, r²SCAN single point with band energies (20 atoms, 75 k-points, bands at 4 k-points): 37 s on 4 vCPUs (Intel Xeon).", "Our DFT code, r²SCAN DFPT Γ-point phonons, permittivity and Born charges with their ground state (20 atoms, 36 k-points, further k-points of its own for the field's response): 97 s on 16 vCPUs (AMD EPYC).", "pydefect, finite-size charge corrections, 79 runs: 1 to 2 s each on 4 vCPUs, summing to 2.6 min.", "Our DFT code, r²SCAN DFPT permittivity and Born charges with their ground state (20 atoms, 36 k-points, further k-points of its own for the field's response): 5 s on one H100 GPU.", "Our DFT code, RPA@r²SCAN dielectric matrix at one q-point with its ground state (20 atoms, 2 k-points, 1,591 empty bands, 150 eV screening cutoff): 80 s on 16 vCPUs (Intel Xeon).", "Our DFT code, DD-RSH-CAM single point (20 atoms, 24 k-points): 84 s on 16 vCPUs (Intel Xeon).", "Its runs, timed or not, include those on the perfect crystal, and any on an element, but not those behind its hull of competing phases."]}}